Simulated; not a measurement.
{"formula": "RbGaZrCl6", "space_group": "P-31c", "property": "Bader charges", "method": {"name": "r²SCAN+rVV10, with Bader's analysis of the density", "program": "our DFT code", "known_error": "In our tests on over 100 crystals, our DFT code's and VASP's mean charges of an element differed by 0.01 e in the median, and by about 0.3 e at most, in perchlorates, where our DFT code's match a calculation with all the electrons."}, "notes": ["A Bader charge is not an oxidation state: in a salt it's usually smaller, and in an alloy it also counts how the atoms share the space.", "Our own script averages the atoms' charges, and gives any maximum of the density on a bond between two like atoms of a non-metal or metalloid to those atoms.", "The remaining notes are on the crystal's structure and ground state.", "The gap of a halide in r²SCAN+rVV10 is typically 25 to 35% too narrow, by our tests."], "values": {"mean_charges_e": {"Rb": 0.89, "Ga": 0.79, "Zr": 2.45, "Cl": -0.69}, "mean_basin_volumes_Å3": {"Rb": 28.7, "Ga": 23.5, "Zr": 11.7, "Cl": 35.0}}, "structure": {"cell": {"a": 7.272, "c": 12.571}, "sites": [["Rb", "2b", 0, 0, 0], ["Ga", "2c", "1/3", "2/3", 0.25], ["Zr", "2d", "2/3", "1/3", 0.25], ["Cl", "12i", 0.0472, 0.3962, 0.6366]], "relaxed_in": "r²SCAN+rVV10", "starting_structure": "a calculated one from the Alexandria database"}, "ground_state": {"method": "r²SCAN+rVV10", "program": "our DFT code", "energy_above_hull_meV_per_atom": 72, "magnetic_order": "none"}, "notes_on_the_results": {"notes": ["The basins leave out 5% of the cell, where the density is under 0.001 electrons per bohr³."]}, "run_times": {"this_property": ["Our DFT code, r²SCAN+rVV10 single point with Bader charges (18 atoms, 75 k-points): 15 s on 16 vCPUs (Intel Xeon)."]}}